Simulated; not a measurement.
{"title": "As in place of N, by its depth in H-covered GaN(0001)-2×2 with N adatoms", "sort": "surface segregation", "process": "epitaxy on GaN from the vapour, or its doping, pretreatment or contamination", "equation": "As (deep) + N (shallow) → As (shallow) + N (deep)", "surface": "H-covered GaN(0001)-2×2 with N adatoms: the face that ends in Ga, with one adatom over a hollow and one rest atom in each 2×2 unit. Each dangling bond bears H.", "series": [{"series": "surface segregation, as the dopant changes (its sublattice: anion sites; crystal: GaN; face: (0001)-2×2 with N adatoms; cover: H)", "what_changes": "the dopant", "here": "As"}, {"series": "surface segregation, as the face changes (dopant: As; its sublattice: anion sites; crystal: GaN; cover: H)", "what_changes": "the face", "here": "(0001)-2×2 with N adatoms"}, {"series": "surface segregation, as the crystal changes (dopant: As; its sublattice: anion sites; face: (0001)-2×2 with N adatoms; cover: H)", "what_changes": "the crystal", "here": "GaN"}], "method": {"slab": "The slab has 10 atomic layers, and was built at the bulk's r²SCAN+rVV10 lattice constants. Its lowest two layers are held, as is the underside's ending of H on three dangling bonds in four and BF₃ on the fourth. The top's reconstruction and cover were chosen, and weren't tested against others. The dopant was relaxed from the lattice's sites. No other form, such as an interstitial, was searched for. For this record DFT relaxed all but the 45 held atoms of the slab's 150 (Ga₆₀B₃AsN₆₂H₁₅F₉), in a periodic cell of 11.01 by 11.01 Å at 120° (1.05 nm²) that is 27.5 Å high.", "dft": "Plane-wave PAW DFT in our DFT code, with a cutoff of 570 eV (around which the plane waves fade out), a 2×2 mesh of k-points shifted from Γ by 0.5 and 0.5 of a step, Gaussian smearing of 0.02 eV and a dipole correction. Structures were converged on r²SCAN+rVV10's own forces, to 0.03 eV/Å unless a doubt says otherwise, by our optimiser, in which a learned potential only chooses the next point. Each energy is then a single point with a search for lower electronic states, magnetic ones included. The values in HSE06-D3(BJ), rev-vdW-DF2, RPBE and ωB97M-V are such single points on r²SCAN+rVV10's structures, and not those methods' own minima or saddles. RPBE has no dispersion term, so can put a state that dispersion binds, as it does a large adsorbed molecule, far too high.", "search": "Each slab was relaxed by DFT from the built lattice, with no search for rebuilt forms, so a lower form may exist."}, "known_errors": ["This sort of step missed our check against measurements. Against 6 measured segregation enthalpies on Si(001) and Ge(001), r²SCAN+rVV10 was off by 0.29 eV on average (53% of their mean size), and too low in 4. On the same structures the error was 0.30 eV (53%) in HSE06-D3(BJ), 0.26 eV (47%) in rev-vdW-DF2, 0.28 eV (51%) in RPBE. Of 9 differences over 0.3 eV between those cases, r²SCAN+rVV10 had the right sign in 8, and was off by 0.39 eV (72%) on average. The references are all one laboratory's, from growth that may not have reached equilibrium, and no compound was checked.", "On our structures, mostly of non-metals, VASP's single points repeated 133 of r²SCAN+rVV10's barriers to 0.008 eV on average (1% of their mean size), and 159 reaction energies to 0.012 eV (1%). A finer k-mesh moved such values by under 0.01 eV on average (under 1%), and by 0.17 eV at most.", "Segregation energies can depend more on the k-mesh than that average, where the dopant gives a carrier. A dopant can also give its carrier to the surface's own states, and its energy then needn't have levelled off by the deep reference's layer.", "Energies are electronic ones, extrapolated to no smearing, with no zero-point, thermal or entropy terms and no spin–orbit coupling. They hold for this slab and coverage, and the slab's size wasn't varied for this case."], "values": [{"quantity": "segregation energy to an adatom's place", "definition": "The neutral slab's energy with the As atom there, less that with it in the sixth atomic layer, so it's negative where the shallower site is favoured. There is one As atom to 105 Å² of the face, so neither state is the dilute bulk's. Where a layer has several such sites, the lowest counts. In a covered site the As atom starts bonded to that site's H.", "eV": {"r²SCAN+rVV10": -3.13, "HSE06-D3(BJ)": -2.96, "rev-vdW-DF2": -3.06, "RPBE": -3.15, "ωB97M-V": -3.2}, "agreement": "The slab's 4 methods with dispersion agree on the sign, and span 0.24 eV, or 8% of r²SCAN+rVV10's value. RPBE, without dispersion, has the same sign as r²SCAN+rVV10."}, {"quantity": "segregation energy to the second atomic layer", "definition": "As for the value before, at this site.", "eV": {"r²SCAN+rVV10": -3.85, "HSE06-D3(BJ)": -3.86, "rev-vdW-DF2": -3.45, "RPBE": -3.39, "ωB97M-V": -3.98}, "agreement": "The slab's 4 methods with dispersion agree on the sign, and span 0.53 eV, or 14% of r²SCAN+rVV10's value. RPBE, without dispersion, has the same sign as r²SCAN+rVV10."}, {"quantity": "segregation energy to the fourth atomic layer", "definition": "As for the value before, at this site.", "eV": {"r²SCAN+rVV10": -0.32, "HSE06-D3(BJ)": -0.32, "rev-vdW-DF2": -0.3, "RPBE": -0.29, "ωB97M-V": -0.33}, "agreement": "The slab's 4 methods with dispersion agree on the sign, and span 0.03 eV, or 9% of r²SCAN+rVV10's value. RPBE, without dispersion, has the same sign as r²SCAN+rVV10."}], "states": {"about": "All of these are r²SCAN+rVV10's, unless a key names another method. An atom's number is its place in the cell, and a bonded neighbour is any atom within about 1.3 times the sum of the covalent radii, which at a saddle can be a mere contact. A slab's gap and edges are those of the whole thin slab at its k-points, surface states and underside included, so they aren't the material's own. Those points omit Γ, so they can overstate even the slab's gap, and serve only to compare states. The dipole is the whole cell's, and is positive where its positive end is on top.", "each": [{"state": "As in an adatom's place", "formula": "Ga₆₀B₃AsN₆₂H₁₅F₉", "forms_relaxed_by_dft": 1, "bonded_neighbours_Å": {"As143": "H149 1.50, Ga7 2.52, Ga10 2.52, Ga6 2.52"}, "bader_charges_e": {"As143": -0.39}, "gap_eV": {"r²SCAN+rVV10": 2.76, "HSE06-D3(BJ)": 3.44}, "band_edges_from_the_vacuum_eV": {"r²SCAN+rVV10": {"highest_filled": -5.74, "lowest_empty": -2.98}, "HSE06-D3(BJ)": {"highest_filled": -6.05, "lowest_empty": -2.61}}, "dipole_e_Å": 1.4, "positions_Å": "Ga6 3.64 3.22 19.05; Ga7 0.96 4.77 19.06; Ga10 3.64 6.31 19.06; As143 2.75 4.76 20.83; H149 2.75 4.77 22.34"}, {"state": "As in the second atomic layer", "formula": "Ga₆₀B₃AsN₆₂H₁₅F₉", "forms_relaxed_by_dft": 2, "bonded_neighbours_Å": {"As16": "Ga1 2.32, Ga4 2.32, Ga6 2.32, Ga28 2.65"}, "bader_charges_e": {"As16": -0.83}, "gap_eV": {"r²SCAN+rVV10": 2.84, "HSE06-D3(BJ)": 3.65}, "band_edges_from_the_vacuum_eV": {"r²SCAN+rVV10": {"highest_filled": -5.39, "lowest_empty": -2.55}, "HSE06-D3(BJ)": {"highest_filled": -5.83, "lowest_empty": -2.17}}, "dipole_e_Å": 1.56, "positions_Å": "Ga1 3.43 -0.42 19.24; Ga4 6.91 1.59 19.24; Ga6 3.43 3.60 19.24; As16 4.59 1.59 19.14; Ga28 4.59 1.59 16.48"}, {"state": "As in the fourth atomic layer", "formula": "Ga₆₀B₃AsN₆₂H₁₅F₉", "forms_relaxed_by_dft": 2, "bonded_neighbours_Å": {"As42": "Ga32 2.26, Ga29 2.26, Ga28 2.27, Ga54 2.28"}, "bader_charges_e": {"As42": -1.0}, "gap_eV": {"r²SCAN+rVV10": 2.27, "HSE06-D3(BJ)": 3.01}, "band_edges_from_the_vacuum_eV": {"r²SCAN+rVV10": {"highest_filled": -5.09, "lowest_empty": -2.82}, "HSE06-D3(BJ)": {"highest_filled": -5.46, "lowest_empty": -2.46}}, "dipole_e_Å": 1.57, "positions_Å": "Ga28 4.73 1.34 16.73; Ga29 1.54 3.16 16.53; Ga32 4.75 5.01 16.53; As42 3.69 3.15 15.84; Ga54 3.67 3.17 13.57"}, {"state": "As in the sixth atomic layer", "formula": "Ga₆₀B₃AsN₆₂H₁₅F₉", "forms_relaxed_by_dft": 2, "bonded_neighbours_Å": {"As65": "Ga77 2.24, Ga51 2.25, Ga54 2.25, Ga55 2.25"}, "bader_charges_e": {"As65": -1.02}, "gap_eV": {"r²SCAN+rVV10": 2.37, "HSE06-D3(BJ)": 3.12}, "band_edges_from_the_vacuum_eV": {"r²SCAN+rVV10": {"highest_filled": -5.18, "lowest_empty": -2.81}, "HSE06-D3(BJ)": {"highest_filled": -5.56, "lowest_empty": -2.44}}, "dipole_e_Å": 1.56, "positions_Å": "Ga51 0.78 1.34 13.92; Ga54 3.97 3.16 14.00; Ga55 0.75 5.02 13.99; As65 1.85 3.20 13.25; Ga77 1.83 3.18 11.00"}]}, "run_times": ["r²SCAN+rVV10 relaxation in our DFT code, with the learned potential PET-MAD choosing the steps, 7 runs (150 atoms): 129 to 333 s each on 16 vCPUs (AMD EPYC, Intel Xeon).", "r²SCAN+rVV10 single point in our DFT code, with a search for lower electronic states, 7 runs (150 atoms): 194 to 383 s each on 16 vCPUs (AMD EPYC, AMD EPYC 9755, Intel Xeon).", "rev-vdW-DF2 single point in our DFT code, with a search for lower electronic states, 4 runs (150 atoms): 170 to 476 s each on 16 vCPUs (AMD EPYC, Intel Xeon).", "RPBE single point in our DFT code, with a search for lower electronic states, 4 runs (150 atoms): 125 to 155 s each on 16 vCPUs (AMD EPYC).", "HSE06-D3(BJ) single point in our DFT code, with a search for lower electronic states, 2 runs (150 atoms): 30 s each on one H100.", "a run of our DFT code that needed more memory, 2 runs (150 atoms): 1,540 to 2,307 s each on 16 vCPUs (AMD EPYC, Intel Xeon).", "ωB97M-V single point in our DFT code, with a search for lower electronic states, 4 runs (150 atoms): 75 to 80 s each on one H100.", "HSE06-D3(BJ) single point in our DFT code, with a search for lower electronic states, 2 runs (150 atoms): 993 to 1,264 s each on 16 vCPUs (AMD EPYC, Intel Xeon)."]}